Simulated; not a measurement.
{"formula": "TiSi2", "space_group": "Cmcm", "property": "surface energy and work function", "of": {"face": "(1 1 0)", "termination": "Ti, with Si at 0.50 Å beneath it as cut"}, "method": {"name": "r²SCAN on a slab", "program": "dft", "known_error": "In our r²SCAN tests, work functions were 0.2 eV too low on average and up to 0.7 (37 faces of 16 crystals), and five elements' mean surface energies within 21% of measurement; compounds' are untested."}, "notes": ["The surface stress is rough: in our test on one face of a metal, it went from 0.8 to 1.9 N/m with the mesh and the thickness.", "The cut breaks 32.1 Ti–Si (2.58 to 2.80 Å), 8.0 Si–Si (2.51 Å) and 8.0 Ti–Ti (3.31 Å) bonds per nm², for the two new faces together.", "The slab is bare and stoichiometric. A learned potential (PET-OMat) chose its cut and starting positions, from which r²SCAN relaxed it. A reconstruction may have been missed, and no other thickness was tried."], "structure": {"cell": {"a": 3.526, "b": 13.509, "c": 3.567}, "sites": [["Ti", "4c", 0, 0.1032, 0.25], ["Si", "4c", 0, 0.4417, 0.25], ["Si", "4c", 0, 0.7504, 0.25]], "relaxed_in": "r²SCAN", "starting_structure": "a calculated one from the Materials Project", "slab": {"atoms": 30, "thickness_A": 17.1, "surface_cell": {"a": 3.57, "b": 6.98, "gamma": 90.0}}}, "values": {"surface_energy_J_per_m2": 1.94, "work_function_eV": 3.38, "tensile_surface_stress_averaged_over_directions_N_per_m": 1.3, "outer_atoms_move_out_from_slab_middle_A": {"Ti": -0.21}}, "measured": ["Measured on TiSi2 (Fddd): work function 4 eV (approximate mid-value of reported values)."], "ground_state": {"method": "r²SCAN", "program": "dft", "energy_above_hull_meV_per_atom": 0, "magnetic_order": "none"}, "run_times": {"this_property": ["The learned potential PET-OMat, screening and relaxations of candidate slabs, 4 runs (at most 112 atoms): from 20 s (1 face) to 1.9 min (13 faces) on 16 vCPUs, summing to 3.4 min.", "r²SCAN relaxation in a fixed cell, 4 runs (cell with vacuum): from 13 s (12 atoms, 121 k-points, 3 steps) to 4.1 min (48 atoms, 33 k-points, 5 steps) on 16 vCPUs (AMD EPYC), summing to 6.8 min.", "r²SCAN single point, 8 runs: from 6 s (6 atoms, 2,432 k-points) to 89 s (48 atoms, 64 k-points, cell with vacuum) on 16 vCPUs, summing to 3.3 min.", "Together these used 3.6 vCPU-hours.", "These runs were for 4 cuts of its faces together."]}}